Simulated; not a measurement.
{"material": "amorphous Hf₀.₉Sc₀.₁O₁.₉₅ on monolayer MoS₂", "family": "amorphous insulators on monolayer channels", "design": {"channel": "MoS2", "host": "Hf", "guest": "Sc", "share": 0.1, "nitrogen": 0}, "what": "one periodic stack of amorphous Hf₀.₉Sc₀.₁O₁.₉₅ and monolayer MoS₂, with two interfaces", "formula": "Hf34Mo12Sc4H8O78S24", "method": "A stack is periodic, with one perfect trigonal prismatic sheet of 12 formula units between the two faces of a film of the insulator. The film was melted and quenched alone by the learned potential PET-MAD, with every mass set to 25 u, and four hydrogens on each face, which extra anions balance (two H₂O in an oxide). Restraints kept it within 21 Å, the anions apart, and each hydrogen on an anion near its face. That potential, with D3's dispersion, laid the sheet on the film and set the stack's height. Then r²SCAN+rVV10 relaxed its atoms for up to about eight steps at Γ, and r²SCAN at one other k-point lined up the sheet and the film's middle by the potentials at their atoms. The insulator's edges are medians over 6 cells of the glass alone, which PET-MAD quenched and r²SCAN relaxed. They are from PBE0 with 1/ε∞ of exact exchange, in one snapshot of PET-MAD's zero-point and 300 K vibrations. The sheet is cut from the 2H crystal, as r²SCAN+rVV10 relaxes that. Its edges are the free sheet's in HSE06, each moved as spin–orbit coupling moves r²SCAN's. The code is our DFT code, but for the crystal, the spin–orbit shifts and the glass's ε∞, which are VASP's.", "check_against_measurements": {"summary": "This method failed its check, against 20 barriers for holes by photoemission on MoS₂ and WS₂ of one or more layers. A change of insulator was 1.31 eV off (root mean square), where 0.5 was allowed and predicting no change gives 1.28. The values were 1.0 eV off, and the worst, one each of TiO₂ and ZnO, 2.5 eV. Three changes of channel on silica were 0.95 eV off, against 0.57. Six conduction edges by internal photoemission were from 0.4 eV too low to 1.4 eV too high. These figures are from before hydrogen was tethered to the anions in the melt. The channel's gap, which the barrier for electrons subtracts, is unchecked, as are the density, the permittivity and the bonds.", "properties": {}}, "caveats": ["The barriers rest on the dipoles of the film's faces, which the potential and the assumed amount of hydrogen set, and the standard errors leave that out. The potential feels no long-range field, and nothing keeps a film unpolarised. So a stack's barriers are for the film's middle, between faces whose own can differ by 2 eV. An insulator that is grown on a sheet may meet it quite differently, and its screening of the sheet's gap isn't included.", "A stack has a gap if r²SCAN gives it over 0.3 eV at its one k-point. The others are averaged in, and the mean is unsound if they are the majority.", "By our own rule, a cell is partly crystallised if its cations' strongest Bragg peak is over half a perfect crystal's. Glassy ones have 0.15 to 0.4 of it, and some lie between.", "The hybrid's gaps of these glasses can miss those of real films by about 2 eV either way. Silica's is 9.9 eV against a measured 8.9 (Afanas'ev and Stesmans, 2000).", "The quick quench leaves defects in some films, such as molecules of water, or silicon with under four anions."], "against_photoemission": "This very pair wasn't compared. In the check's HfO₂ on multilayer MoS₂, the barrier for holes is 0.19 eV above the median of 2 series of measurements (whose values span 0.2 eV). This design may miss by another amount.", "this_stack": {"electron_barrier_ev": 2.558, "hole_barrier_ev": 1.415, "r2scan_gap_at_one_k_point_ev": 2.115}, "mean_of_all_stacks": {"electron_barrier_ev": 2.398, "hole_barrier_ev": 1.575, "percent_with_a_gap": 100.0}, "partly_crystallised": false, "strongest_bragg_peak_of_the_cations": 0.333, "closest_pair_across_without_hydrogen": {"atoms": "S–O", "angstrom": 2.93}, "hydrogens_on_no_anion": 0, "oxygens_with_two_or_more_hydrogens": 1, "quench_ps": 14.1, "structure_from_learned_potential": {"lattice_angstrom": [[11.0, 0.0, 0.0], [-5.5, 9.526, 0.0], [0.0, 0.0, 24.681]], "sites_fractional": [["Mo", 0.1517, 0.6578, 0.0603], ["S", 0.8206, 0.3271, 0.998], ["S", 0.82, 0.3254, 0.1238], ["Mo", 0.3192, 0.992, 0.0607], ["S", 0.9836, 0.6588, 0.9987], ["S", 0.9865, 0.6595, 0.1242], ["Mo", 0.1531, 0.1589, 0.0605], ["S", 0.8197, 0.8252, 0.998], ["S", 0.8188, 0.8263, 0.1239], ["Mo", 0.3192, 0.4914, 0.0604], ["S", 0.9866, 0.1592, 0.9976], ["S", 0.9865, 0.1591, 0.1235], ["Mo", 0.4867, 0.8253, 0.0607], ["S", 0.1527, 0.4916, 0.9974], ["S", 0.1533, 0.4923, 0.1235], ["Mo", 0.4863, 0.3265, 0.0605], ["S", 0.1521, 0.9913, 0.9979], ["S", 0.1535, 0.9931, 0.1238], ["Mo", 0.653, 0.6587, 0.061], ["S", 0.3194, 0.3253, 0.9974], ["S", 0.3194, 0.3257, 0.1234], ["Mo", 0.8201, 0.9922, 0.0605], ["S", 0.4865, 0.6584, 0.9978], ["S", 0.4856, 0.6585, 0.1237], ["Mo", 0.6537, 0.1591, 0.0605], ["S", 0.3202, 0.8259, 0.9979], ["S", 0.3182, 0.824, 0.123], ["Mo", 0.8189, 0.4924, 0.0615], ["S", 0.4866, 0.1594, 0.9976], ["S", 0.4867, 0.1606, 0.1229], ["Mo", 0.9854, 0.8256, 0.0614], ["S", 0.6537, 0.4929, 0.998], ["S", 0.6518, 0.4923, 0.124], ["Mo", 0.9869, 0.3258, 0.0607], ["S", 0.6535, 0.9924, 0.9975], ["S", 0.6537, 0.9922, 0.1235], ["Hf", 0.9057, 0.9967, 0.4257], ["O", 0.6182, 0.0953, 0.5935], ["O", 0.1548, 0.0491, 0.7263], ["Hf", 0.6843, 0.3587, 0.8109], ["O", 0.7986, 0.5619, 0.3899], ["Hf", 0.3757, 0.4891, 0.4426], ["Hf", 0.9515, 0.5319, 0.5458], ["O", 0.5663, 0.0087, 0.3493], ["O", 0.1616, 0.3616, 0.4261], ["O", 0.3882, 0.7708, 0.3079], ["O", 0.1669, 0.1886, 0.824], ["Hf", 0.761, 0.1153, 0.5369], ["O", 0.9112, 0.647, 0.6062], ["Hf", 0.6644, 0.7746, 0.634], ["O", 0.1059, 0.4749, 0.3285], ["O", 0.1612, 0.0615, 0.5541], ["O", 0.2323, 0.4775, 0.6079], ["O", 0.87, 0.8284, 0.4896], ["O", 0.3441, 0.0613, 0.3693], ["O", 0.3944, 0.8354, 0.4216], ["O", 0.9421, 0.118, 0.3606], ["O", 0.4857, 0.262, 0.8303], ["Hf", 0.4021, 0.4932, 0.5736], ["O", 0.8818, 0.8942, 0.6205], ["O", 0.9175, 0.1391, 0.4784], ["O", 0.4941, 0.7938, 0.6307], ["Hf", 0.0647, 0.6085, 0.8245], ["Hf", 0.1097, 0.3023, 0.3517], ["O", 0.0585, 0.7511, 0.5162], ["O", 0.9465, 0.8008, 0.7062], ["O", 0.4032, 0.3238, 0.4237], ["O", 0.4422, 0.7084, 0.7406], ["O", 0.1221, 0.0601, 0.4333], ["Hf", 0.1413, 0.3355, 0.7728], ["O", 0.7498, 0.2346, 0.7918], ["O", 0.193, 0.8331, 0.3168], ["O", 0.0424, 0.9589, 0.2726], ["O", 0.5958, 0.5836, 0.4455], ["O", 0.3233, 0.9922, 0.774], ["Hf", 0.6333, 0.4201, 0.4437], ["O", 0.0178, 0.4985, 0.6223], ["O", 0.2798, 0.346, 0.5148], ["Hf", 0.2149, 0.6713, 0.3549], ["O", 0.678, 0.6706, 0.7091], ["O", 0.1549, 0.9162, 0.6407], ["O", 0.0328, 0.7891, 0.804], ["O", 0.8461, 0.537, 0.8358], ["O", 0.9577, 0.24, 0.5733], ["O", 0.691, 0.4582, 0.7434], ["Hf", 0.3204, 0.6299, 0.6737], ["O", 0.5179, 0.3022, 0.5109], ["O", 0.8134, 0.5354, 0.4893], ["O", 0.8638, 0.6898, 0.2618], ["O", 0.6962, 0.9094, 0.5539], ["O", 0.234, 0.2281, 0.328], ["Hf", 0.9387, 0.7094, 0.4419], ["O", 0.1599, 0.4572, 0.7091], ["Hf", 0.0182, 0.8557, 0.5782], ["Hf", 0.5208, 0.4371, 0.6924], ["O", 0.6465, 0.1122, 0.476], ["Hf", 0.0332, 0.324, 0.6453], ["O", 0.1108, 0.705, 0.4174], ["Hf", 0.1398, 0.8387, 0.7302], ["Sc", 0.0819, 0.3257, 0.5056], ["O", 0.7445, 0.9417, 0.6959], ["O", 0.5698, 0.4733, 0.3222], ["O", 0.6635, 0.4157, 0.6413], ["O", 0.4111, 0.3361, 0.6137], ["Sc", 0.6422, 0.7914, 0.7663], ["Hf", 0.9557, 0.9917, 0.6966], ["O", 0.4299, 0.6254, 0.5065], ["O", 0.9343, 0.8373, 0.3799], ["O", 0.5432, 0.0313, 0.7002], ["O", 0.3403, 0.0101, 0.4775], ["O", 0.0968, 0.1718, 0.6495], ["O", 0.4473, 0.1659, 0.2749], ["Sc", 0.2573, 0.7886, 0.4865], ["O", 0.3996, 0.1008, 0.5999], ["O", 0.9736, 0.5994, 0.7334], ["O", 0.624, 0.6377, 0.5711], ["O", 0.0936, 0.5113, 0.5051], ["Hf", 0.2809, 0.1524, 0.487], ["Hf", 0.4273, 0.8871, 0.7582], ["O", 0.8657, 0.901, 0.7799], ["Sc", 0.1409, 0.9805, 0.3513], ["Hf", 0.2607, 0.1344, 0.6421], ["O", 0.5922, 0.2656, 0.392], ["O", 0.6864, 0.8764, 0.4318], ["O", 0.2926, 0.8041, 0.6837], ["Hf", 0.8396, 0.6776, 0.7709], ["O", 0.4661, 0.5675, 0.6548], ["O", 0.3717, 0.6087, 0.384], ["O", 0.3177, 0.8134, 0.561], ["Hf", 0.4257, 0.9358, 0.619], ["Hf", 0.4044, 0.9699, 0.295], ["O", 0.0898, 0.4381, 0.8213], ["O", 0.6166, 0.9518, 0.7905], ["O", 0.1388, 0.6737, 0.8961], ["Hf", 0.6558, 0.7557, 0.5003], ["Hf", 0.501, 0.0581, 0.4212], ["O", 0.9658, 0.1788, 0.7352], ["Hf", 0.7465, 0.6497, 0.328], ["Hf", 0.7407, 0.1193, 0.7294], ["Hf", 0.439, 0.2706, 0.3363], ["O", 0.4198, 0.2213, 0.7026], ["Hf", 0.3289, 0.1795, 0.7778], ["Hf", 0.8671, 0.4971, 0.6677], ["O", 0.3451, 0.3748, 0.7511], ["O", 0.6642, 0.6527, 0.8184], ["O", 0.4607, 0.9575, 0.2206], ["Hf", 0.5398, 0.812, 0.3649], ["Hf", 0.5874, 0.2694, 0.5813], ["O", 0.6748, 0.7789, 0.3259], ["O", 0.8406, 0.2932, 0.6787], ["O", 0.2289, 0.7324, 0.7797], ["O", 0.7839, 0.3338, 0.5527], ["H", 0.9821, 0.8568, 0.2635], ["H", 0.4892, 0.0449, 0.2021], ["H", 0.9817, 0.9983, 0.2697], ["H", 0.8898, 0.6342, 0.2401], ["H", 0.9285, 0.945, 0.8099], ["H", 0.1778, 0.2035, 0.8626], ["H", 0.1572, 0.7607, 0.912], ["H", 0.6702, 0.6556, 0.8573]]}, "structure_after_r2scan": {"lattice_angstrom": [[11.0, 0.0, 0.0], [-5.5, 9.526, 0.0], [0.0, 0.0, 24.681]], "sites_fractional": [["Mo", 0.1559, 0.6733, 0.0366], ["S", 0.8216, 0.3392, 0.9731], ["S", 0.8232, 0.3403, 0.0997], ["Mo", 0.3228, 0.0066, 0.0376], ["S", 0.9892, 0.6734, 0.9735], ["S", 0.9888, 0.6729, 0.1], ["Mo", 0.1558, 0.1731, 0.0367], ["S", 0.8227, 0.8398, 0.9731], ["S", 0.8218, 0.8396, 0.0997], ["Mo", 0.3222, 0.5064, 0.0365], ["S", 0.9894, 0.1732, 0.9731], ["S", 0.9891, 0.1735, 0.0997], ["Mo", 0.4895, 0.8401, 0.0372], ["S", 0.156, 0.5072, 0.9731], ["S", 0.1557, 0.5062, 0.0998], ["Mo", 0.489, 0.3394, 0.0369], ["S", 0.1565, 0.006, 0.9737], ["S", 0.1551, 0.0064, 0.1003], ["Mo", 0.6555, 0.6729, 0.0364], ["S", 0.3226, 0.3395, 0.9733], ["S", 0.3222, 0.3399, 0.0999], ["Mo", 0.8224, 0.0065, 0.0364], ["S", 0.4887, 0.6738, 0.9733], ["S", 0.4891, 0.6725, 0.0999], ["Mo", 0.6558, 0.1728, 0.0371], ["S", 0.324, 0.8416, 0.9746], ["S", 0.322, 0.8387, 0.1005], ["Mo", 0.8224, 0.5066, 0.0364], ["S", 0.4891, 0.1723, 0.974], ["S", 0.4897, 0.1734, 0.1007], ["Mo", 0.9889, 0.8395, 0.0368], ["S", 0.6553, 0.5054, 0.9731], ["S", 0.656, 0.5068, 0.0998], ["Mo", 0.9895, 0.3401, 0.0362], ["S", 0.6553, 0.0065, 0.9735], ["S", 0.6566, 0.0064, 0.1003], ["Hf", 0.9134, 0.9993, 0.4301], ["O", 0.6274, 0.1141, 0.5925], ["O", 0.1409, 0.0359, 0.7346], ["Hf", 0.6716, 0.3435, 0.8304], ["O", 0.8034, 0.5543, 0.3987], ["Hf", 0.3867, 0.4854, 0.448], ["Hf", 0.9683, 0.5402, 0.5564], ["O", 0.5762, 0.0107, 0.3535], ["O", 0.1718, 0.3672, 0.4308], ["O", 0.4017, 0.773, 0.3128], ["O", 0.1444, 0.1548, 0.8331], ["Hf", 0.7649, 0.1185, 0.5368], ["O", 0.9123, 0.65, 0.6123], ["Hf", 0.6452, 0.7456, 0.654], ["O", 0.1142, 0.4883, 0.337], ["O", 0.1596, 0.0558, 0.5601], ["O", 0.2268, 0.4684, 0.6115], ["O", 0.8674, 0.8184, 0.5042], ["O", 0.3476, 0.0573, 0.3715], ["O", 0.3919, 0.8337, 0.424], ["O", 0.9533, 0.1184, 0.3659], ["O", 0.467, 0.2213, 0.8428], ["Hf", 0.4018, 0.4883, 0.5829], ["O", 0.8545, 0.8762, 0.6275], ["O", 0.9288, 0.1409, 0.4844], ["O", 0.481, 0.7678, 0.6371], ["Hf", 0.0524, 0.5849, 0.8172], ["Hf", 0.115, 0.3128, 0.3564], ["O", 0.0623, 0.7505, 0.5237], ["O", 0.9231, 0.7761, 0.7136], ["O", 0.4077, 0.3156, 0.4304], ["O", 0.4397, 0.7103, 0.7448], ["O", 0.1239, 0.0484, 0.4414], ["Hf", 0.1281, 0.3093, 0.7815], ["O", 0.7422, 0.2381, 0.7956], ["O", 0.2058, 0.8255, 0.3171], ["O", 0.0608, 0.9678, 0.2962], ["O", 0.6074, 0.5775, 0.4553], ["O", 0.3021, 0.9625, 0.7802], ["Hf", 0.6402, 0.4099, 0.4522], ["O", 0.0436, 0.5198, 0.6365], ["O", 0.2835, 0.3444, 0.5196], ["Hf", 0.2349, 0.6821, 0.3617], ["O", 0.6576, 0.6541, 0.7273], ["O", 0.1211, 0.9121, 0.6481], ["O", 0.0314, 0.7685, 0.8042], ["O", 0.8476, 0.527, 0.8468], ["O", 0.9532, 0.2671, 0.5732], ["O", 0.6451, 0.4441, 0.7716], ["Hf", 0.2932, 0.6233, 0.6834], ["O", 0.5238, 0.2994, 0.5204], ["O", 0.825, 0.5173, 0.4965], ["O", 0.8871, 0.6967, 0.2758], ["O", 0.6799, 0.9173, 0.5517], ["O", 0.2635, 0.2854, 0.33], ["Hf", 0.9301, 0.701, 0.4537], ["O", 0.1612, 0.4278, 0.7151], ["Hf", 0.9949, 0.8503, 0.5815], ["Hf", 0.5021, 0.4263, 0.7141], ["O", 0.6653, 0.1419, 0.4761], ["Hf", 0.0351, 0.3204, 0.6483], ["O", 0.1161, 0.7459, 0.417], ["Hf", 0.1262, 0.8277, 0.7285], ["Sc", 0.0919, 0.3368, 0.5089], ["O", 0.7313, 0.9228, 0.7069], ["O", 0.5811, 0.4726, 0.3288], ["O", 0.6433, 0.408, 0.6624], ["O", 0.399, 0.3181, 0.6149], ["Sc", 0.6345, 0.7901, 0.7818], ["Hf", 0.9444, 0.9742, 0.7032], ["O", 0.4335, 0.6174, 0.5124], ["O", 0.9194, 0.8256, 0.3921], ["O", 0.5519, 0.0285, 0.7019], ["O", 0.3512, 0.0173, 0.4809], ["O", 0.0779, 0.1576, 0.654], ["O", 0.4581, 0.1701, 0.2799], ["Sc", 0.2606, 0.7996, 0.4902], ["O", 0.3956, 0.0851, 0.6158], ["O", 0.9186, 0.5501, 0.7421], ["O", 0.6197, 0.6381, 0.5822], ["O", 0.1034, 0.5231, 0.5068], ["Hf", 0.2829, 0.1517, 0.4947], ["Hf", 0.4231, 0.8863, 0.7562], ["O", 0.8604, 0.8889, 0.7878], ["Sc", 0.1418, 0.9228, 0.3704], ["Hf", 0.2509, 0.125, 0.6483], ["O", 0.5935, 0.2648, 0.3954], ["O", 0.6929, 0.8735, 0.4379], ["O", 0.3007, 0.8242, 0.6796], ["Hf", 0.8243, 0.6605, 0.7827], ["O", 0.447, 0.5436, 0.6673], ["O", 0.3909, 0.6147, 0.3911], ["O", 0.3398, 0.8213, 0.5599], ["Hf", 0.4535, 0.9359, 0.6185], ["Hf", 0.4147, 0.9734, 0.2967], ["O", 0.0779, 0.4168, 0.8271], ["O", 0.6048, 0.9523, 0.7965], ["O", 0.1903, 0.6997, 0.8733], ["Hf", 0.6511, 0.7524, 0.5098], ["Hf", 0.509, 0.0628, 0.4231], ["O", 0.9511, 0.1538, 0.7464], ["Hf", 0.7552, 0.6479, 0.3374], ["Hf", 0.7431, 0.1168, 0.7375], ["Hf", 0.4395, 0.2727, 0.3406], ["O", 0.3989, 0.2092, 0.713], ["Hf", 0.3136, 0.154, 0.7893], ["Hf", 0.854, 0.4795, 0.6681], ["O", 0.3345, 0.3563, 0.7701], ["O", 0.6666, 0.6637, 0.8366], ["O", 0.4539, 0.9534, 0.2204], ["Hf", 0.5537, 0.8137, 0.3696], ["Hf", 0.5738, 0.2726, 0.5956], ["O", 0.6851, 0.7793, 0.3302], ["O", 0.8453, 0.2825, 0.6829], ["O", 0.1955, 0.6844, 0.7552], ["O", 0.7871, 0.3777, 0.5842], ["H", 0.002, 0.8732, 0.2799], ["H", 0.4814, 0.0369, 0.1993], ["H", 0.9983, 0.0042, 0.3037], ["H", 0.925, 0.6472, 0.2567], ["H", 0.9243, 0.9422, 0.8167], ["H", 0.1534, 0.1696, 0.8718], ["H", 0.2018, 0.791, 0.8799], ["H", 0.6822, 0.676, 0.8751]]}, "definitions": "The barrier for holes is the channel's valence edge less the insulator's, and that for electrons is the insulator's conduction edge less the channel's. By our own rule, the glass's valence edge passes over one filled level for every 20 anions, which in oxides usually puts it 0.2 to 0.7 eV under the highest, and with nitrogen can put it further. Its conduction edge passes over up to as many empty levels that are spread over fewer than ten atoms.", "run_times": ["r²SCAN and HSE06 on the channel in our DFT code, 2 runs (3 to 12 atoms): 8 to 30 s each on 16 vCPUs (AMD EPYC, Intel Xeon).", "melt, quench and vibrations of the glass with PET-MAD, 6 runs (106 atoms): 2,211 to 2,326 s each on 4 vCPUs (AMD EPYC).", "r²SCAN relaxation of the glass in our DFT code, 6 runs (106 atoms): 157 to 809 s each on 16 vCPUs (AMD EPYC, Intel Xeon).", "levels of the glass in our DFT code, once with HSE06 and twice with dielectric-dependent PBE0, 6 runs (106 atoms): 526 to 819 s each on 16 vCPUs (AMD EPYC, Intel Xeon).", "melt and quench of the film with PET-MAD, 16 runs (124 atoms): 1,875 to 2,293 s each on 4 vCPUs (AMD EPYC).", "relaxation of the sheet on the film with PET-MAD and D3, 16 runs (160 atoms): 448 to 923 s each on 4 vCPUs (AMD EPYC).", "r²SCAN+rVV10 relaxation of the stack in our DFT code, 16 runs (160 atoms): 98 to 421 s each on 16 vCPUs (AMD EPYC, Intel Xeon)."]}